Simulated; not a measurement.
{"formula": "CoNi3Si4", "space_group": "P2_1/m", "property": "dilute substitutional solute", "of": {"solute": "As"}, "method": {"name": "r²SCAN supercell, relaxed in a fixed cell and corrected for its strain", "program": "dft", "known_error": "In pure non-magnetic metals, plain r²SCAN missed 22 measured heats of solution by 0.13 eV on average and up to 0.5, 32 changes of volume by 0.6 Å³ and up to 3.8, with transition metals' the worst, and 18 bindings with a vacancy by 0.07 eV and up to 0.2, and all three heats at saturation were 0.3 to 0.7 eV too high; no compound was checked."}, "notes": ["One atom of As took the place of one of Si or Ni or Co in a supercell of 96 atoms that repeats every 10.2 Å, and the atoms were relaxed in the fixed cell. Each of eight unlike sites was calculated.", "No site between the atoms was calculated. Each relaxation kept its starting symmetry, so a lower form with less would have been missed. Zero-point motion and the entropy of vibrations are left out.", "An element's sites are numbered in the order in which the structure lists them.", "The remaining notes are on the crystal's structure and ground state.", "r²SCAN puts the magnetic metals Cr, Fe and Co too low in energy beside many of their compounds, so one that has been made can seem unstable, most of all where that element is among its competing phases."], "structure": {"cell": {"a": 5.123, "b": 3.259, "c": 11.304, "beta": 90.16}, "sites": [["Co", "2e", 0.0051, 0.25, 0.1546], ["Ni", "2e", 0.0079, 0.25, 0.654], ["Ni", "2e", 0.506, 0.25, 0.0947], ["Ni", "2e", 0.507, 0.25, 0.5963], ["Si", "2e", 0.1712, 0.25, 0.9612], ["Si", "2e", 0.1805, 0.25, 0.4609], ["Si", "2e", 0.6812, 0.25, 0.2866], ["Si", "2e", 0.691, 0.25, 0.7926]], "relaxed_in": "r²SCAN", "starting_structure": "an ordered model of a disordered alloy, made by putting other elements into a structure from the Materials Project or the Crystallography Open Database and relaxing it with the learned potential PET-OMat"}, "values": {"replaces": "Si", "site": ["Si", "2e", 0.6812, 0.25, 0.2866], "heat_of_solution_from_its_element_eV": 0.3, "chemical_potential_of_the_replaced_atom_for_that_heat_from_its_element_eV": -0.31, "heat_of_solution_at_saturation_eV": 0.46, "change_of_volume_Å3_per_solute_atom": 3.5}, "ground_state": {"method": "r²SCAN", "program": "dft", "energy_above_hull_meV_per_atom": 9, "magnetic_order": "none"}, "notes_on_the_results": {"notes": ["Its heat of solution on Si3 is 0.30 eV, counted from black As (space group Cmce, not its usual form). That is for the growth of the host that favours the solute most, with a chemical potential, counted from the element at 0 K, of −0.31 eV for Si, in equilibrium with solid CoSi from the Materials Project and solid Ni₂Si from the Materials Project. It would be 0.31 eV on Si1, 0.31 eV on Si4, 0.36 eV on Si2, 2.93 eV on Ni3, 3.04 eV on Ni2, 3.13 eV on Ni1 and 3.13 eV on Co, in the growth that favours each. At saturation the heat on Si3 is 0.46 eV, with chemical potentials, counted from the elements at 0 K, of −0.17 eV for As and −0.31 eV for Si, in equilibrium with solid CoSi from the Materials Project, solid CoAs₃ from the Materials Project and solid Ni₂Si from the Materials Project. The higher that is, the less dissolves.", "Relaxing moves the nearest atoms: 1 Co by 0.02 Å outwards; 5 Ni by 0.03 Å outwards on average; 2 Si by 0.06 Å outwards on average. By the cell's stress and the host's bulk modulus, each atom of As would swell the crystal by 3.5 Å³, or 30% of a mean atom's volume. No moment was put on the solute."]}, "run_times": {"this_property": ["Choice of a supercell: 2 s on 16 vCPUs (Intel Xeon).", "r²SCAN single point, 10 runs: from 29 s (16 atoms, 864 k-points) to 12 min (96 atoms, 144 k-points) on 16 vCPUs, summing to 52 min.", "r²SCAN single point, 9 runs (96 atoms): from 8 s (3×3×3 k-mesh, spin-polarised) to 12 s (144 k-points) on one H100 GPU, summing to 84 s.", "r²SCAN relaxation in a fixed cell, 6 runs (96 atoms, 3×3×3 k-mesh): from 6 s (4 steps) to 9 s (8 steps) on one H100 GPU, summing to 42 s.", "r²SCAN relaxation in a fixed cell, 10 runs (96 atoms, 3×3×3 k-mesh): from 85 s (5 steps) to 4.3 min (6 steps) on 16 vCPUs, summing to 32 min.", "Together these used 23 vCPU-hours and 2.1 min of an H100.", "Its runs, timed or not, include those on the perfect crystal, but not any shared ones behind its elements' energies and its competing phases."]}}